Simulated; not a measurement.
{"formula": "Ga2S3", "space_group": "P6_1", "property": "surface energy and band edges", "of": {"face": "(1 0 -1 2)", "terminations": ["half a plane of S, with 5 Ga at 1.26 Å beneath it as cut", "half a plane of S, with Ga at 0.44 Å beneath it as cut"]}, "method": {"name": "r²SCAN on a slab", "program": "dft"}, "notes": ["The cut leaves half of one plane on each side, and a face that ends in a whole plane can have very different values.", "The cut breaks 6.5 Ga–S (2.20 to 2.34 Å) bonds per nm², for the two new faces together.", "The slab's two sides differ, so its energy and stress are their means, and any pair of numbers is in the order of the terminations.", "The slab is bare and stoichiometric. A learned potential (PET-OMat) chose its cut.", "The remaining notes are on the crystal's structure and ground state.", "The gap in r²SCAN is typically 20 to 30% too narrow, by our tests."], "caution": "Some of these results are doubtful; see the notes after them.", "structure": {"cell": {"a": 6.476, "c": 18.141}, "sites": [["Ga", "6a", 0.0055, 0.3313, 0], ["Ga", "6a", 0.018, 0.3641, 0.6636], ["S", "6a", 0.0012, 0.3455, 0.8721], ["S", "6a", 0.0149, 0.3341, 0.5363], ["S", "6a", 0.0129, 0.6743, 0.7112]], "relaxed_in": "r²SCAN", "starting_structure": "a calculated one from the Materials Cloud three-dimensional crystals database, as copied in the data set Massive Atomic Diversity", "slab": {"atoms": 150, "thickness_A": 23.9, "surface_cell": {"a": 6.48, "b": 21.33, "gamma": 90.0}}}, "values": {"mean_surface_energy_J_per_m2": null, "ionisation_energy_eV": null, "electron_affinity_eV": null}, "ground_state": {"method": "r²SCAN", "program": "dft", "energy_above_hull_meV_per_atom": 0, "magnetic_order": "none"}, "notes_on_the_results": {"notes": ["As cut, the slab has an electric field inside, from a polar cut or from charge that passes between its sides, and it wasn't relaxed. Another termination of this face needn't have one. Such a field tilts a slab's levels, and makes its energy depend on its thickness. So its figures are unreliable, and none is given as a value."], "on_the_method": {"known_error": "None applies, since it gives no value."}}, "run_times": {"this_property": ["The learned potential PET-OMat, first guess at the structure, which DFT may not use (30 atoms): 11 s on 4 vCPUs (AMD EPYC).", "The learned potential PET-OMat, screening and relaxations of candidate slabs, 5 runs: from 98 s (at most 128 atoms, 1 face) to 12 min (at most 128 atoms, 10 faces) on 16 vCPUs, summing to 23 min.", "r²SCAN relaxation in a fixed cell, 7 runs (cell with vacuum): from 86 s (60 atoms, 3 k-points, 4 steps) to 36 min (120 atoms, 2 k-points, 16 steps) on 16 vCPUs (AMD EPYC), summing to 94 min.", "r²SCAN relaxation in a fixed cell (180 atoms, 4 k-points, cell with vacuum, 20 steps): 1.9 h on 32 vCPUs (AMD EPYC).", "r²SCAN single point, 18 runs: from 50 s (60 atoms, 20 k-points) to 33 min (60 atoms, 195 k-points) on 16 vCPUs, summing to 2.5 h.", "r²SCAN single point, 5 runs: from 44 s (30 atoms, 24 k-points) to 3.4 min (60 atoms, 2 k-points, cell with vacuum) on 4 vCPUs (AMD EPYC), summing to 7.4 min.", "r²SCAN single point, 5 runs (cell with vacuum): from 7.8 min (180 atoms, 6 k-points) to 47 min (150 atoms, 27 k-points) on 32 vCPUs (AMD EPYC), summing to 2.4 h.", "r²SCAN single point with band energies, 2 runs (90 atoms, 8 k-points, bands at 10 k-points, cell with vacuum): 9.3 to 9.7 min each on 16 vCPUs (AMD EPYC).", "r²SCAN single point with band energies (30 atoms, 32 k-points, bands at 1 k-point): 56 s on 4 vCPUs (Intel Xeon).", "r²SCAN single point with band energies, 2 runs (180 atoms, cell with vacuum): 26 min (4 k-points, bands at 9 k-points) and 32 min (6 k-points, bands at 10 k-points) on 32 vCPUs.", "HSE06 single point with band energies (30 atoms, 32 k-points, bands at 2 k-points): 3.9 min on 32 vCPUs (AMD EPYC).", "HSE06 single point (60 atoms, 2 k-points, cell with vacuum): 8.2 min on 16 vCPUs (AMD EPYC).", "HSE06 single point, 2 runs (120 atoms, 2 k-points, cell with vacuum): 25 to 59 min each on 32 vCPUs.", "Together these used 295 vCPU-hours.", "These runs were for 7 cuts of its faces together."]}}